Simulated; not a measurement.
{"formula": "KBe2InF8", "space_group": "C2/m", "property": "Bader charges", "method": {"name": "r²SCAN, with Bader's analysis of the density", "program": "our DFT code", "known_error": "In our tests on over 100 crystals, our DFT code's and VASP's mean charges of an element differed by 0.01 e in the median, and by about 0.3 e at most, in perchlorates, where our DFT code's match a calculation with all the electrons."}, "notes": ["Sites are numbered by element in the order of the structure's list, and are given only where an element's atoms differ by 0.05 e or more.", "A Bader charge is not an oxidation state: in a salt it's usually smaller, and in an alloy it also counts how the atoms share the space.", "Our own script averages the atoms' charges, and gives any maximum of the density on a bond between two like atoms of a non-metal or metalloid to those atoms.", "The remaining notes are on the crystal's structure and ground state.", "The gap of a halide in r²SCAN is typically 25 to 35% too narrow, by our tests."], "structure": {"cell": {"a": 8.114, "b": 5.373, "c": 7.923, "beta": 94.15}, "sites": [["K", "2a", 0, 0, 0], ["Be", "4i", 0.3758, 0, 0.715], ["In", "2c", 0, 0, 0.5], ["F", "4i", 0.2529, 0, 0.5513], ["F", "4i", 0.3022, 0, 0.8797], ["F", "8j", 0.0134, 0.2617, 0.3075]], "relaxed_in": "r²SCAN", "starting_structure": "a calculated one from the Alexandria database"}, "values": {"mean_charges_e": {"K": 0.93, "Be": 1.78, "In": 2.25, "F": -0.84}, "charges_of_unlike_sites_e": {"F1": -0.83, "F2": -0.89, "F3": -0.83}, "mean_basin_volumes_Å3": {"K": 20.7, "Be": 1.3, "In": 11.0, "F": 16.1}}, "ground_state": {"method": "r²SCAN", "program": "our DFT code", "energy_above_hull_meV_per_atom": 29, "magnetic_order": "none"}, "notes_on_the_results": {"notes": ["The basins leave out 5% of the cell, where the density is under 0.001 electrons per bohr³."]}, "run_times": {"this_property": ["Our DFT code, r²SCAN single point with Bader charges (12 atoms, 240 k-points): 27 s on 4 vCPUs (Intel Xeon)."]}}